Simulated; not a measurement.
{"formula": "RbGeI3", "space_group": "Pnma", "property": "electric field gradients and quadrupole couplings", "method": {"name": "r²SCAN+rVV10", "program": "dft", "known_error": "In our tests on 74 crystals, 83 quadrupole couplings of various elements lay typically 10% from the measured ones, and within 25% four times in five, though small ones can be far off."}, "notes": ["The gradients are for atoms at rest. Vzz is the tensor's principal value of largest size. A coupling is the size of eQVzz/h, for the isotope's tabulated quadrupole moment Q (Stone, IAEA, INDC(NDS)-0833, 2021). A site's number counts its element's sites in the structure's order.", "Spin–orbit coupling is left out, which can move the gradients at and beside I. In our tests it moved some heavy elements' by next to nothing, and Bi's in Bi₂Se₃ by over half.", "The remaining notes are on the crystal's structure and ground state.", "The gap of a halide in r²SCAN+rVV10 is typically 25 to 35% too narrow, by our tests.", "With spin–orbit coupling a gap in r²SCAN+rVV10 is usually too narrow, so it needn't be nearer the real one than the gap without."], "caution": "The crystal's structure or ground state is in some doubt; see the notes after the results.", "values": {"sites": {"Rb": {"Vzz_1e21_V_per_m2": 1.8, "asymmetry": 0.73, "isotope": "87Rb", "quadrupole_coupling_size_MHz": 5.81, "highest_NQR_line_MHz": 3.15}, "Ge": {"Vzz_1e21_V_per_m2": -2.68, "asymmetry": 0.18, "isotope": "73Ge", "quadrupole_coupling_size_MHz": 12.7, "highest_NQR_line_MHz": 2.11}, "I1": {"Vzz_1e21_V_per_m2": 33.6, "asymmetry": 0.39, "Vzz_axis": "towards a neighbouring Ge", "isotope": "127I", "quadrupole_coupling_size_MHz": 559, "highest_NQR_line_MHz": 163}, "I2": {"Vzz_1e21_V_per_m2": -24.4, "asymmetry": 0.29, "Vzz_axis": "at 86° to its shortest bond (to Ge)", "isotope": "127I", "quadrupole_coupling_size_MHz": 406, "highest_NQR_line_MHz": 120}, "I3": {"Vzz_1e21_V_per_m2": -10.5, "asymmetry": 0.67, "Vzz_axis": "towards a neighbouring Ge", "isotope": "127I", "quadrupole_coupling_size_MHz": 175, "highest_NQR_line_MHz": 48.9}}}, "structure": {"cell": {"a": 10.19, "b": 4.445, "c": 16.781}, "sites": [["Rb", "4c", 0.0767, 0.25, 0.1705], ["Ge", "4c", 0.3412, 0.25, 0.9385], ["I", "4c", 0.2098, 0.25, 0.7898], ["I", "4c", 0.3324, 0.25, 0.5014], ["I", "4c", 0.4751, 0.25, 0.1122]], "relaxed_in": "r²SCAN+rVV10", "starting_structure": "a calculated one from the Materials Cloud three-dimensional crystals database, as copied in the data set Massive Atomic Diversity"}, "ground_state": {"method": "r²SCAN+rVV10", "program": "dft", "energy_above_hull_meV_per_atom": 0, "magnetic_order": "none"}, "notes_on_the_results": {"notes": ["By Löwdin's projections, I1's p orbital along the axis of Vzz holds 1.60 electrons, and the two across it 1.92 each on average; I2's p orbital along the axis of Vzz holds 1.93 electrons, and the two across it 1.72 each on average; I3's p orbital along the axis of Vzz holds 1.80 electrons, and the two across it 1.72 each on average. These counts move charge from anions to cations, so they compare only between sites with like neighbours, and to about 0.03 electron. In our tests such counts followed large changes of a gradient, but not always those of about 10%.", "The remaining notes are on the crystal's structure and ground state.", "The ground state's band edges weren't searched for again with spin–orbit coupling, so its gap with that may be too wide."]}, "run_times": {"this_property": ["r²SCAN+rVV10 single point with electric field gradients (20 atoms, 60 k-points): 22 s on 16 vCPUs (AMD EPYC).", "r²SCAN+rVV10 single point (20 atoms, 60 k-points): 26 s on 16 vCPUs (AMD EPYC).", "Together these used 13 vCPU-minutes."]}}